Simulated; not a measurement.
{"formula": "Cu3GaF8", "space_group": "C2", "property": "band gap", "method": {"name": "HSE06, without phonons or spin–orbit coupling", "program": "dft", "known_error": "In our tests HSE06 and r²SCAN disagreed on which magnets are half-metals, as on Co₂MnSi and Co₂FeSi, and we have no test of one spin's gap against measurement."}, "notes": ["HSE06 exaggerates a metal's splitting of the spins, and can make a half-metal of one that really has no such gap, or no moments.", "The calculation keeps the crystal's symmetry, so it could miss a gap that needs orbitals or charges to order, or atoms to pair.", "The remaining notes are on the crystal's structure and ground state.", "Without a U, r²SCAN can turn an insulating oxide or halide with moments into a metal.", "r²SCAN can give a metal moments that are too large, or that the real one lacks, and can choose the wrong order."], "values": {"band_gap_eV": 0.0, "gap_of_one_spin_eV": 4.62, "sizes_of_the_largest_moments_within_atomic_spheres_μB": {"Cu": 0.81}}, "structure": {"cell": {"a": 5.239, "b": 9.857, "c": 5.988, "beta": 92.63}, "sites": [["Cu", "2a", 0, 0, 0], ["Cu", "4c", 0.2447, 0.2473, 0.7551], ["Ga", "2b", 0, 0.9855, 0.5], ["F", "2a", 0, 0.1972, 0], ["F", "2a", 0, 0.7999, 0], ["F", "2b", 0, 0.1839, 0.5], ["F", "2b", 0, 0.7896, 0.5], ["F", "4c", 0.227, 0.0049, 0.756], ["F", "4c", 0.2379, 0.4714, 0.6952]], "relaxed_in": "r²SCAN", "starting_structure": "a calculated one from the Alexandria database"}, "ground_state": {"method": "r²SCAN", "program": "dft", "energy_above_hull_meV_per_atom": 92, "band_gap_eV": 0.0, "magnetic_order": "ferromagnetic"}, "notes_on_the_results": {"notes": ["The bands touch, cross or nearly do, so any gap is under 0.05 eV.", "The band edges aren't followed once the gap has closed, so how far the bands overlap or have crossed is unknown.", "It is a half-metal in HSE06: the majority spin has a gap of 4.62 eV, with the Fermi level about 2.6 eV above the gap's lower edge.", "In r²SCAN it is a half-metal too.", "The remaining notes are on the crystal's structure and ground state.", "The crystal's relaxation began in space group C222 with 12 atoms in the primitive cell, and didn't keep that symmetry."]}, "run_times": {"this_property": ["HSE06 single point with band energies, 2 runs (12 atoms, 90 k-points, bands at 9 k-points, spin-polarised): 67 to 98 s each on 16 vCPUs (AMD EPYC).", "PBEsol+U single point, 2 runs (12 atoms, 3×3×3 k-mesh, spin-polarised): 9 to 11 s each on 4 vCPUs (AMD EPYC).", "PBEsol+U search for the lowest filling of the orbitals (12 atoms, 3×3×3 k-mesh, spin-polarised, light settings): 23 s on 4 vCPUs (AMD EPYC).", "Together these used 47 vCPU-minutes."]}}